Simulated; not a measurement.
{"material": "NiZn on 4H-SiC(0001)", "family": "contacts to silicon carbide", "design": {"semiconductor": "4H-SiC", "face": "(0001)", "contact": "NiZn"}, "name": "NiZn on 4H-SiC(0001)", "semiconductor": "4H-SiC", "semiconductor_face": "(0001)", "contact": "NiZn", "contact_structure": "relaxed from COD 1538139", "contact_space_group": "P4/mmm", "spin": "none, so any magnetic order is left out", "terminating_element": null, "segregated_element": null, "method": "Periodic cells of alternating semiconductor and contact, each with two interfaces and its own orientation of the contact, which takes the strain. The learned potential PET-MAD chose each cell's endings and arrangement. Our DFT code then relaxed all but the semiconductor's middle in r²SCAN (PAW, 480 eV). A barrier joins r²SCAN's Fermi level to the bulk's HSE06 band edges through the electrostatic potential in that middle, with spin–orbit coupling in the valence edge. It is the named face's, and the interface energy is the mean of that face's and the opposite one's. The interface energy is against the bulk semiconductor and the strained contact, whose strain energy is the learned potential's, at the chemical potentials given, which are in the middle of any range that is left free, and against the pure element for any added atoms. That with no reservoir has each cell at the potentials that favour it least, of those that the two crystals allow. A relaxation has settled once its forces are under 0.12 eV/Å and the next step promises under 0.03 eV, or once they are under 0.35 eV/Å and two steps have gained under 0.03 eV.", "check_against_measurements": {"summary": "This method failed its comparison with measurements on such contacts. Against 8 published barriers of cleanly laid or reacted contacts on bare 6H-SiC, it was 0.39 eV off (root mean square), and 0.18 eV too high on average. Seven more, on oxygen-covered 3C-SiC, were 0.71 eV too low. Over all 15, the difference between two contacts was 0.51 eV off, which is worse than the 0.41 eV of predicting none, and had the right sign in only 12 of 23 pairs that differ by 0.2 eV or more. Most compounds, and interface energies, are unchecked. The calculated gaps are 0.11 to 0.14 eV under the measured ones in Hara's thesis (Kyoto University). So these values are this method's, and aren't known to be a real contact's.", "properties": {}}, "notes": ["on this polar face the barrier is rough, as the potential's slope in the semiconductor's middle is followed in a straight line to the face", "every interface is clean and at 0 K; the search lets the outer 3 to 4 Å of each crystal mix, which for a reactive metal can take up most or all of the contact, as that may be only 11 Å thick", "the search is short and can miss the lowest arrangement, and the barriers have no image lowering or band bending", "the k-mesh is shifted to leave out the zone's centre, so states at a band's very edge aren't sampled; a negative barrier means that the Fermi level lies in the band, and its size is rough", "VASP supplied the band edges' small steps from the k-mesh to the true extrema, and the spin–orbit shift", "the search could add or remove outer atoms, so the element that meets the contact needn't be the one that usually ends this face"], "electron_barrier_eV": 1.34, "hole_barrier_eV": 1.79, "hse06_band_gap_eV": 3.14, "interface_energy_J_per_m2": 1.36, "interface_energy_with_no_reservoir_J_per_m2": 1.95, "values_are": "means over the cells", "cells_without_a_result": 0, "barrier_standard_error_eV": 0.15, "barrier_standard_error_is": "from these cells' scatter", "chemical_potentials_against_the_elements_eV": {"Si": -0.36, "C": -0.36, "Ni": -0.25, "Zn": -0.25}, "cells": [{"contact_face": "(001)", "contact_strains_percent": [0.1, -1.0], "area_angstrom2": 57.4, "formula": "C56Ni40Si63Zn32", "electron_barrier_eV": 1.48, "hole_barrier_eV": 1.65, "interface_energy_J_per_m2": 1.36, "rough_electron_barrier_at_the_opposite_face_eV": 1.12, "k_mesh": [6, 4, 1], "largest_force_eV_per_angstrom": 0.118, "relaxation_settled": true, "thickest_mixed_layer_angstrom": 0.0, "contact_atoms": 72, "contact_atoms_over_3.6_angstrom_from_the_semiconductors": 44, "structure_from_the_learned_potential": {"lattice_angstrom": [[0.0, 5.327, 0.0], [-10.765, -2.664, 0.0], [1.982, 2.392, 36.239]], "species": ["Ni", "Ni", "Ni", "Ni", "Ni", "Ni", "Ni", "Ni", "Zn", "Zn", "Zn", "Zn", "Zn", "Zn", "Zn", "Zn", "Ni", "Ni", "Ni", "Ni", "Ni", "Ni", "Ni", "Ni", "Si", "Si", "Si", "Si", "Si", "Si", "Si", "C", "C", "C", "C", "C", "C", "C", "Si", "Si", "Si", "Si", "Si", "Si", "Si", "C", "C", "C", "C", "C", "C", "C", "Si", "Si", "Si", "Si", "Si", "Si", "Si", "C", "C", "C", "C", "C", "C", "C", "Si", "Si", "Si", "Si", "Si", "Si", "Si", "C", "C", "C", "C", "C", "C", "C", "Si", "Si", "Si", "Si", "Si", "Si", "Si", "C", "C", "C", "C", "C", "C", "C", "Si", "Si", "Si", "Si", "Si", "Si", "Si", "C", "C", "C", "C", "C", "C", "C", "Si", "Si", "Si", "Si", "Si", "Si", "Si", "C", "C", "C", "C", "C", "C", "C", "Si", "Si", "Si", "Si", "Si", "Si", "Si", "C", "C", "C", "C", "C", "C", "C", "Si", "Si", "Si", "Si", "Si", "Si", "Si", "Ni", "Ni", "Ni", "Ni", "Ni", "Ni", "Ni", "Ni", "Zn", "Zn", "Zn", "Zn", "Zn", "Zn", "Zn", "Zn", "Ni", "Ni", "Ni", "Ni", "Ni", "Ni", "Ni", "Ni", "Zn", "Zn", "Zn", "Zn", "Zn", "Zn", "Zn", "Zn", "Ni", "Ni", "Ni", "Ni", "Ni", "Ni", "Ni", "Ni", "Zn", "Zn", "Zn", "Zn", "Zn", "Zn", "Zn", "Zn"], "cartesian_positions_angstrom": [[-2.915, 0.463, -14.378], [-0.166, 0.464, -14.373], [-2.914, 3.106, -14.371], [-0.167, 3.106, -14.364], [-5.603, 0.458, -14.355], [-8.24, 3.123, -14.352], [-8.242, 0.448, -14.349], [-5.602, 3.113, -14.355], [-1.543, 4.456, -12.882], [-9.575, 1.79, -12.794], [-4.27, -0.875, -12.796], [-1.543, 1.777, -12.791], [-4.245, 1.782, -12.767], [-9.6, -0.882, -12.763], [-6.916, 1.787, -12.711], [-6.926, -0.877, -12.709], [-0.247, 3.172, -11.171], [-2.832, 3.171, -11.169], [-0.244, 0.392, -11.136], [-2.838, 0.391, -11.134], [-5.501, 3.112, -10.964], [-8.342, 0.449, -10.964], [-5.522, 0.458, -10.958], [-8.321, 3.123, -10.958], [-1.538, 4.42, -9.79], [-10.087, -0.859, -9.768], [-3.754, 1.804, -9.766], [-4.246, -0.871, -9.736], [-9.597, 1.794, -9.736], [-7.09, -0.862, -9.714], [-6.751, 1.802, -9.714], [-3.169, 1.789, -7.917], [-10.673, -0.877, -7.918], [-1.538, 4.423, -7.895], [-7.592, -0.882, -7.848], [-6.248, 1.781, -7.849], [-4.562, -0.888, -7.854], [-9.281, 1.776, -7.854], [-1.538, 0.904, -7.358], [-4.666, 0.883, -7.237], [-9.174, -1.78, -7.238], [-3.067, 3.545, -7.224], [-0.01, 3.543, -7.226], [-7.731, 0.878, -7.208], [-6.11, 3.54, -7.207], [-1.537, 0.897, -5.418], [-9.212, -1.777, -5.352], [-10.773, 0.885, -5.346], [-6.134, 3.548, -5.33], [-7.706, 0.884, -5.33], [-3.068, 3.548, -5.346], [-4.628, 0.887, -5.35], [-10.766, -0.892, -4.733], [-7.683, -0.892, -4.71], [-9.235, 1.775, -4.712], [-4.606, -0.889, -4.712], [-6.158, 1.772, -4.71], [-1.538, 4.448, -4.73], [-3.074, 1.771, -4.732], [-10.765, -0.888, -2.836], [-7.69, -0.888, -2.836], [-9.227, 1.776, -2.836], [-4.614, -0.888, -2.836], [-6.152, 1.776, -2.836], [-1.538, 4.44, -2.836], [-3.076, 1.776, -2.836], [-9.227, 0.0, -2.205], [-6.152, 0.0, -2.205], [-7.69, 2.664, -2.205], [-3.076, 0.0, -2.205], [-4.614, 2.664, -2.205], [0.0, 0.0, -2.205], [-1.538, 2.664, -2.205], [-9.227, 0.0, -0.312], [-6.152, 0.0, -0.312], [-7.69, 2.664, -0.312], [-3.076, 0.0, -0.312], [-4.614, 2.664, -0.312], [0.0, 0.0, -0.312], [-1.538, 2.664, -0.312], [-10.765, -0.888, 0.312], [-7.69, -0.888, 0.312], [-9.227, 1.776, 0.312], [-4.614, -0.888, 0.312], [-6.152, 1.776, 0.312], [-1.538, 4.44, 0.312], [-3.076, 1.776, 0.312], [-10.765, -0.888, 2.199], [-7.69, -0.888, 2.199], [-9.227, 1.776, 2.199], [-4.614, -0.888, 2.199], [-6.152, 1.776, 2.199], [-1.538, 4.44, 2.199], [-3.076, 1.776, 2.199], [-1.538, 0.888, 2.83], [-9.227, -1.776, 2.83], [-10.765, 0.888, 2.83], [-6.152, 3.552, 2.83], [-7.69, 0.888, 2.83], [-3.076, 3.552, 2.83], [-4.614, 0.888, 2.83], [-1.534, 0.89, 4.728], [-9.226, -1.774, 4.729], [-10.768, 0.891, 4.725], [-6.152, 3.554, 4.729], [-7.689, 0.889, 4.722], [-3.078, 3.553, 4.728], [-4.611, 0.89, 4.724], [-10.762, -0.882, 5.35], [-7.689, -0.883, 5.35], [-9.228, 1.773, 5.345], [-4.615, -0.882, 5.35], [-6.151, 1.773, 5.345], [-1.542, 4.441, 5.35], [-3.071, 1.776, 5.349], [-6.15, 1.768, 7.233], [-9.231, 1.77, 7.235], [-7.689, -0.881, 7.244], [-4.619, -0.88, 7.244], [-10.758, -0.88, 7.243], [-1.549, 4.441, 7.244], [-3.066, 1.775, 7.244], [-7.69, 2.665, 7.841], [-4.61, 2.667, 7.844], [-0.006, 5.331, 7.848], [-1.528, 2.668, 7.876], [-3.086, 0.003, 7.883], [-9.221, 0.0, 7.886], [-6.156, -0.0, 7.888], [-7.691, 2.656, 9.722], [-4.614, 2.66, 9.726], [-0.008, 5.326, 9.735], [-1.525, 2.667, 9.792], [-3.095, -0.0, 9.803], [-9.22, -0.011, 9.807], [-6.162, -0.013, 9.81], [-9.232, 1.805, 10.384], [-6.151, 1.804, 10.385], [-3.075, 1.805, 10.404], [-1.542, 4.459, 10.419], [-10.751, -0.922, 10.442], [-4.633, -0.936, 10.45], [-7.689, -0.947, 10.465], [-6.197, 0.09, 12.01], [-9.131, 0.097, 12.012], [-3.378, 0.144, 12.06], [-1.086, 2.856, 12.142], [-0.806, 0.221, 12.301], [-3.663, 2.868, 12.331], [-8.983, 2.854, 12.372], [-6.288, 2.847, 12.384], [-7.644, 1.425, 13.763], [-4.928, 1.436, 13.798], [-10.338, 1.454, 13.818], [-7.642, -1.081, 13.834], [-2.257, 1.509, 13.858], [-2.244, 4.198, 13.872], [-4.93, -1.084, 13.864], [-10.337, -1.087, 13.879], [-6.304, 2.83, 15.381], [-8.969, 2.832, 15.398], [-3.614, 2.841, 15.435], [-0.882, 0.181, 15.456], [-6.299, 0.199, 15.458], [-0.916, 2.854, 15.481], [-8.977, 0.2, 15.472], [-3.587, 0.192, 15.481], [-10.316, 1.523, 17.069], [-2.251, 4.18, 17.061], [-4.958, -1.155, 17.032], [-7.636, -1.158, 17.037], [-10.312, -1.152, 17.058], [-2.247, 1.518, 17.062], [-4.956, 1.525, 17.043], [-7.637, 1.528, 17.054], [-0.905, 0.186, 18.672], [-3.611, 0.182, 18.647], [-6.289, 0.179, 18.649], [-8.969, 0.178, 18.674], [-0.903, 2.844, 18.674], [-3.608, 2.848, 18.646], [-6.288, 2.851, 18.651], [-8.971, 2.852, 18.675], [-10.321, 1.516, 20.272], [-2.274, 4.18, 20.257], [-4.946, -1.148, 20.259], [-7.612, -1.149, 20.275], [-10.322, -1.15, 20.283], [-2.274, 1.515, 20.264], [-4.943, 1.516, 20.256], [-7.61, 1.516, 20.264]]}, "structure_relaxed_in_r2scan": {"lattice_angstrom": [[0.0, 5.327, 0.0], [-10.765, -2.664, 0.0], [1.976, 2.388, 36.31]], "species": ["Ni", "Ni", "Ni", "Ni", "Ni", "Ni", "Ni", "Ni", "Zn", "Zn", "Zn", "Zn", "Zn", "Zn", "Zn", "Zn", "Ni", "Ni", "Ni", "Ni", "Ni", "Ni", "Ni", "Ni", "Si", "Si", "Si", "Si", "Si", "Si", "Si", "C", "C", "C", "C", "C", "C", "C", "Si", "Si", "Si", "Si", "Si", "Si", "Si", "C", "C", "C", "C", "C", "C", "C", "Si", "Si", "Si", "Si", "Si", "Si", "Si", "C", "C", "C", "C", "C", "C", "C", "Si", "Si", "Si", "Si", "Si", "Si", "Si", "C", "C", "C", "C", "C", "C", "C", "Si", "Si", "Si", "Si", "Si", "Si", "Si", "C", "C", "C", "C", "C", "C", "C", "Si", "Si", "Si", "Si", "Si", "Si", "Si", "C", "C", "C", "C", "C", "C", "C", "Si", "Si", "Si", "Si", "Si", "Si", "Si", "C", "C", "C", "C", "C", "C", "C", "Si", "Si", "Si", "Si", "Si", "Si", "Si", "C", "C", "C", "C", "C", "C", "C", "Si", "Si", "Si", "Si", "Si", "Si", "Si", "Ni", "Ni", "Ni", "Ni", "Ni", "Ni", "Ni", "Ni", "Zn", "Zn", "Zn", "Zn", "Zn", "Zn", "Zn", "Zn", "Ni", "Ni", "Ni", "Ni", "Ni", "Ni", "Ni", "Ni", "Zn", "Zn", "Zn", "Zn", "Zn", "Zn", "Zn", "Zn", "Ni", "Ni", "Ni", "Ni", "Ni", "Ni", "Ni", "Ni", "Zn", "Zn", "Zn", "Zn", "Zn", "Zn", "Zn", "Zn"], "cartesian_positions_angstrom": [[-2.919, 0.471, -14.419], [-0.159, 0.47, -14.415], [-2.921, 3.111, -14.41], [-0.161, 3.111, -14.4], [-5.61, 0.462, -14.4], [-8.23, 3.125, -14.403], [-8.231, 0.457, -14.389], [-5.609, 3.121, -14.405], [-1.543, 4.459, -12.921], [-9.569, 1.796, -12.817], [-4.274, -0.869, -12.819], [-1.542, 1.784, -12.816], [-4.249, 1.788, -12.792], [-9.594, -0.876, -12.788], [-6.911, 1.796, -12.725], [-6.926, -0.872, -12.724], [-0.251, 3.186, -11.163], [-2.823, 3.183, -11.166], [-0.262, 0.389, -11.131], [-2.824, 0.389, -11.126], [-5.492, 3.121, -10.951], [-8.346, 0.46, -10.952], [-5.492, 0.475, -10.944], [-8.354, 3.142, -10.943], [-1.54, 4.414, -9.779], [-10.096, -0.858, -9.768], [-3.748, 1.81, -9.766], [-4.25, -0.869, -9.723], [-9.593, 1.794, -9.724], [-7.095, -0.858, -9.718], [-6.746, 1.807, -9.717], [-3.17, 1.786, -7.916], [-10.674, -0.879, -7.917], [-1.539, 4.413, -7.893], [-7.592, -0.88, -7.847], [-6.251, 1.784, -7.847], [-4.563, -0.888, -7.845], [-9.28, 1.775, -7.845], [-1.539, 0.896, -7.364], [-4.667, 0.882, -7.235], [-9.176, -1.782, -7.236], [-3.071, 3.544, -7.225], [-0.007, 3.543, -7.226], [-7.727, 0.878, -7.206], [-6.116, 3.542, -7.206], [-1.538, 0.897, -5.412], [-9.212, -1.778, -5.344], [-10.774, 0.884, -5.34], [-6.134, 3.546, -5.324], [-7.707, 0.882, -5.324], [-3.068, 3.548, -5.339], [-4.63, 0.886, -5.343], [-10.768, -0.891, -4.736], [-7.683, -0.892, -4.713], [-9.234, 1.773, -4.716], [-4.607, -0.89, -4.716], [-6.158, 1.772, -4.713], [-1.538, 4.447, -4.735], [-3.074, 1.772, -4.736], [-10.765, -0.888, -2.836], [-7.69, -0.888, -2.836], [-9.227, 1.776, -2.836], [-4.614, -0.888, -2.836], [-6.152, 1.776, -2.836], [-1.538, 4.44, -2.836], [-3.076, 1.776, -2.836], [-9.227, 0.0, -2.205], [-6.152, 0.0, -2.205], [-7.69, 2.664, -2.205], [-3.076, 0.0, -2.205], [-4.614, 2.664, -2.205], [0.0, 0.0, -2.205], [-1.538, 2.664, -2.205], [-9.227, 0.0, -0.312], [-6.152, 0.0, -0.312], [-7.69, 2.664, -0.312], [-3.076, 0.0, -0.312], [-4.614, 2.664, -0.312], [0.0, 0.0, -0.312], [-1.538, 2.664, -0.312], [-10.765, -0.888, 0.312], [-7.69, -0.888, 0.312], [-9.227, 1.776, 0.312], [-4.614, -0.888, 0.312], [-6.152, 1.776, 0.312], [-1.538, 4.44, 0.312], [-3.076, 1.776, 0.312], [-10.765, -0.888, 2.199], [-7.69, -0.888, 2.199], [-9.227, 1.776, 2.199], [-4.614, -0.888, 2.199], [-6.152, 1.776, 2.199], [-1.538, 4.44, 2.199], [-3.076, 1.776, 2.199], [-1.538, 0.888, 2.83], [-9.227, -1.776, 2.83], [-10.765, 0.888, 2.83], [-6.152, 3.552, 2.83], [-7.69, 0.888, 2.83], [-3.076, 3.552, 2.83], [-4.614, 0.888, 2.83], [-1.534, 0.887, 4.723], [-9.225, -1.774, 4.723], [-10.768, 0.889, 4.719], [-6.151, 3.552, 4.724], [-7.689, 0.887, 4.715], [-3.079, 3.552, 4.724], [-4.609, 0.888, 4.718], [-10.761, -0.884, 5.35], [-7.688, -0.883, 5.35], [-9.228, 1.772, 5.343], [-4.616, -0.883, 5.352], [-6.15, 1.771, 5.342], [-1.542, 4.439, 5.351], [-3.07, 1.774, 5.351], [-6.149, 1.77, 7.221], [-9.228, 1.77, 7.222], [-7.687, -0.878, 7.235], [-4.617, -0.878, 7.239], [-10.757, -0.878, 7.236], [-1.546, 4.442, 7.239], [-3.066, 1.775, 7.238], [-7.688, 2.668, 7.834], [-4.61, 2.668, 7.842], [-0.001, 5.332, 7.845], [-1.527, 2.668, 7.877], [-3.084, 0.003, 7.887], [-9.219, 0.001, 7.89], [-6.154, 0.001, 7.891], [-7.686, 2.648, 9.694], [-4.617, 2.652, 9.707], [0.009, 5.317, 9.713], [-1.53, 2.657, 9.776], [-3.079, -0.007, 9.797], [-9.22, -0.014, 9.797], [-6.154, -0.015, 9.799], [-9.22, 1.811, 10.386], [-6.153, 1.81, 10.384], [-3.083, 1.805, 10.41], [-1.521, 4.453, 10.414], [-10.752, -0.935, 10.44], [-4.626, -0.949, 10.448], [-7.686, -0.964, 10.457], [-6.217, 0.097, 12.011], [-9.103, 0.102, 12.016], [-3.443, 0.153, 12.106], [-1.061, 2.834, 12.154], [-0.844, 0.201, 12.307], [-3.645, 2.859, 12.339], [-8.986, 2.861, 12.367], [-6.284, 2.861, 12.372], [-7.64, 1.43, 13.77], [-4.943, 1.44, 13.81], [-10.332, 1.451, 13.818], [-7.641, -1.084, 13.849], [-2.263, 1.503, 13.881], [-2.242, 4.187, 13.889], [-4.933, -1.09, 13.876], [-10.343, -1.096, 13.88], [-6.304, 2.832, 15.404], [-8.973, 2.832, 15.409], [-3.62, 2.84, 15.46], [-0.883, 0.179, 15.469], [-6.304, 0.194, 15.487], [-0.903, 2.852, 15.5], [-8.976, 0.195, 15.488], [-3.602, 0.19, 15.505], [-10.316, 1.522, 17.079], [-2.252, 4.178, 17.07], [-4.964, -1.157, 17.057], [-7.644, -1.162, 17.057], [-10.309, -1.155, 17.073], [-2.241, 1.516, 17.069], [-4.959, 1.522, 17.061], [-7.643, 1.527, 17.066], [-0.905, 0.184, 18.672], [-3.608, 0.185, 18.65], [-6.301, 0.183, 18.658], [-8.974, 0.183, 18.683], [-0.898, 2.845, 18.674], [-3.601, 2.845, 18.647], [-6.296, 2.847, 18.658], [-8.977, 2.846, 18.68], [-10.328, 1.518, 20.295], [-2.276, 4.178, 20.269], [-4.948, -1.151, 20.262], [-7.619, -1.153, 20.289], [-10.326, -1.152, 20.3], [-2.27, 1.516, 20.276], [-4.944, 1.518, 20.264], [-7.614, 1.519, 20.285]]}}, {"contact_face": "(001)", "contact_strains_percent": [-1.0, -4.7], "area_angstrom2": 41.0, "formula": "C45Ni30Si50Zn24", "electron_barrier_eV": 1.51, "hole_barrier_eV": 1.62, "interface_energy_J_per_m2": 1.33, "rough_electron_barrier_at_the_opposite_face_eV": 1.09, "k_mesh": [6, 4, 1], "largest_force_eV_per_angstrom": 0.103, "relaxation_settled": true, "thickest_mixed_layer_angstrom": 0.0, "contact_atoms": 54, "contact_atoms_over_3.6_angstrom_from_the_semiconductors": 34, "structure_from_the_learned_potential": {"lattice_angstrom": [[0.0, 5.327, 0.0], [-7.689, -2.664, 0.0], [-2.592, -1.137, 39.312]], "species": ["Zn", "Zn", "Zn", "Zn", "Zn", "Zn", "Ni", "Ni", "Ni", "Ni", "Ni", "Ni", "Si", "Si", "Si", "Si", "Si", "C", "C", "C", "C", "C", "Si", "Si", "Si", "Si", "Si", "C", "C", "C", "C", "C", "Si", "Si", "Si", "Si", "Si", "C", "C", "C", "C", "C", "Si", "Si", "Si", "Si", "Si", "C", "C", "C", "C", "C", "Si", "Si", "Si", "Si", "Si", "C", "C", "C", "C", "C", "Si", "Si", "Si", "Si", "Si", "C", "C", "C", "C", "C", "Si", "Si", "Si", "Si", "Si", "C", "C", "C", "C", "C", "Si", "Si", "Si", "Si", "Si", "C", "C", "C", "C", "C", "Si", "Si", "Si", "Si", "Si", "C", "C", "C", "C", "C", "Si", "Si", "Si", "Si", "Si", "Ni", "Ni", "Ni", "Ni", "Ni", "Ni", "Zn", "Zn", "Zn", "Zn", "Zn", "Zn", "Ni", "Ni", "Ni", "Ni", "Ni", "Ni", "Zn", "Zn", "Zn", "Zn", "Zn", "Zn", "Ni", "Ni", "Ni", "Ni", "Ni", "Ni", "Zn", "Zn", "Zn", "Zn", "Zn", "Zn", "Ni", "Ni", "Ni", "Ni", "Ni", "Ni"], "cartesian_positions_angstrom": [[-3.08, 0.011, -15.451], [-0.491, 0.009, -15.4], [-5.668, 0.009, -15.399], [-5.648, 2.666, -15.372], [-0.511, 2.666, -15.372], [-3.08, 2.662, -15.37], [-1.82, 4.051, -13.686], [-4.336, -1.276, -13.685], [-1.817, 1.282, -13.652], [-4.343, 1.28, -13.65], [-6.932, 1.338, -13.525], [-6.914, -1.325, -13.526], [-3.077, -0.024, -12.281], [-0.91, 2.69, -12.275], [-5.243, 2.689, -12.272], [-5.74, 0.017, -12.239], [-0.415, 0.017, -12.238], [-4.691, 2.672, -10.425], [-1.462, 2.671, -10.426], [-3.077, -0.02, -10.391], [-0.058, 0.001, -10.368], [-6.096, 0.0, -10.367], [-3.076, 1.789, -9.862], [-7.659, -0.893, -9.743], [-6.184, 1.77, -9.743], [-1.549, 4.426, -9.733], [-4.604, -0.902, -9.732], [-3.076, 1.784, -7.939], [-7.679, -0.889, -7.868], [-6.163, 1.775, -7.868], [-4.608, -0.897, -7.863], [-1.545, 4.431, -7.863], [-1.544, 0.89, -7.256], [-4.608, 0.89, -7.256], [-3.076, 3.541, -7.237], [-6.149, -1.779, -7.225], [-7.693, 0.885, -7.225], [-1.542, 0.89, -5.361], [-6.151, -1.777, -5.343], [-7.69, 0.887, -5.343], [-3.076, 3.546, -5.349], [-4.609, 0.89, -5.361], [-7.692, -0.89, -4.72], [-4.612, -0.887, -4.722], [-6.149, 1.773, -4.72], [-1.54, 4.441, -4.722], [-3.076, 1.774, -4.72], [-7.69, -0.888, -2.836], [-4.614, -0.888, -2.836], [-6.152, 1.776, -2.836], [-1.538, 4.44, -2.836], [-3.076, 1.776, -2.836], [-6.152, 0.0, -2.205], [-3.076, 0.0, -2.205], [-4.614, 2.664, -2.205], [0.0, 0.0, -2.205], [-1.538, 2.664, -2.205], [-6.152, 0.0, -0.312], [-3.076, 0.0, -0.312], [-4.614, 2.664, -0.312], [0.0, 0.0, -0.312], [-1.538, 2.664, -0.312], [-7.69, -0.888, 0.312], [-4.614, -0.888, 0.312], [-6.152, 1.776, 0.312], [-1.538, 4.44, 0.312], [-3.076, 1.776, 0.312], [-7.69, -0.888, 2.199], [-4.614, -0.888, 2.199], [-6.152, 1.776, 2.199], [-1.538, 4.44, 2.199], [-3.076, 1.776, 2.199], [-1.538, 0.888, 2.83], [-6.152, -1.776, 2.83], [-7.69, 0.888, 2.83], [-3.076, 3.552, 2.83], [-4.614, 0.888, 2.83], [-1.538, 0.888, 4.728], [-6.153, -1.775, 4.726], [-7.686, 0.888, 4.727], [-3.075, 3.553, 4.726], [-4.612, 0.888, 4.728], [-7.692, -0.887, 5.35], [-4.615, -0.89, 5.349], [-6.148, 1.778, 5.35], [-1.535, 4.437, 5.349], [-3.075, 1.78, 5.35], [-4.619, -0.89, 7.241], [-6.145, 1.782, 7.243], [-3.077, 1.785, 7.244], [-0.009, 1.781, 7.244], [-1.532, 4.437, 7.242], [-3.076, 0.004, 7.846], [-6.159, 0.006, 7.861], [-7.683, 2.669, 7.866], [-1.544, 2.666, 7.887], [-4.61, 2.666, 7.886], [-3.078, -0.004, 9.727], [-6.163, 0.001, 9.757], [-7.682, 2.664, 9.766], [-1.547, 2.656, 9.807], [-4.612, 2.655, 9.807], [-4.617, -0.86, 10.394], [-1.538, 4.467, 10.397], [-0.002, 1.768, 10.44], [-6.152, 1.761, 10.445], [-3.079, 1.725, 10.456], [-4.468, 2.78, 12.056], [-1.731, 2.788, 12.065], [-7.05, -2.434, 12.266], [-6.865, 0.233, 12.292], [-1.861, 0.197, 12.381], [-4.371, 0.194, 12.388], [-3.11, 4.107, 13.884], [-5.67, -1.172, 13.922], [-0.554, 4.165, 13.927], [-3.11, 1.594, 13.945], [-0.551, 1.571, 13.959], [-5.67, 1.579, 13.96], [-6.94, 0.203, 15.602], [-1.829, 2.876, 15.631], [-4.39, 2.877, 15.632], [-6.969, 2.867, 15.607], [-1.843, 0.19, 15.571], [-4.38, 0.188, 15.567], [-5.674, -1.124, 17.267], [-0.55, 1.531, 17.263], [-3.112, 1.524, 17.265], [-5.67, 1.53, 17.263], [-0.545, 4.202, 17.268], [-3.11, 4.208, 17.275], [-6.953, 0.2, 18.934], [-1.828, 2.863, 18.929], [-4.393, 2.864, 18.93], [-6.951, 2.866, 18.932], [-1.827, 0.203, 18.936], [-4.394, 0.201, 18.94], [-5.672, -1.132, 20.613], [-0.544, 1.533, 20.6], [-3.108, 1.535, 20.596], [-5.673, 1.535, 20.606], [-0.547, 4.197, 20.595], [-3.111, 4.195, 20.599], [-6.962, 0.209, 22.271], [-1.827, 2.864, 22.264], [-4.382, 2.853, 22.276], [-6.961, 2.853, 22.276], [-1.826, 0.2, 22.264], [-4.38, 0.209, 22.27]]}, "structure_relaxed_in_r2scan": {"lattice_angstrom": [[0.0, 5.327, 0.0], [-7.689, -2.664, 0.0], [-2.594, -1.147, 39.396]], "species": ["Zn", "Zn", "Zn", "Zn", "Zn", "Zn", "Ni", "Ni", "Ni", "Ni", "Ni", "Ni", "Si", "Si", "Si", "Si", "Si", "C", "C", "C", "C", "C", "Si", "Si", "Si", "Si", "Si", "C", "C", "C", "C", "C", "Si", "Si", "Si", "Si", "Si", "C", "C", "C", "C", "C", "Si", "Si", "Si", "Si", "Si", "C", "C", "C", "C", "C", "Si", "Si", "Si", "Si", "Si", "C", "C", "C", "C", "C", "Si", "Si", "Si", "Si", "Si", "C", "C", "C", "C", "C", "Si", "Si", "Si", "Si", "Si", "C", "C", "C", "C", "C", "Si", "Si", "Si", "Si", "Si", "C", "C", "C", "C", "C", "Si", "Si", "Si", "Si", "Si", "C", "C", "C", "C", "C", "Si", "Si", "Si", "Si", "Si", "Ni", "Ni", "Ni", "Ni", "Ni", "Ni", "Zn", "Zn", "Zn", "Zn", "Zn", "Zn", "Ni", "Ni", "Ni", "Ni", "Ni", "Ni", "Zn", "Zn", "Zn", "Zn", "Zn", "Zn", "Ni", "Ni", "Ni", "Ni", "Ni", "Ni", "Zn", "Zn", "Zn", "Zn", "Zn", "Zn", "Ni", "Ni", "Ni", "Ni", "Ni", "Ni"], "cartesian_positions_angstrom": [[-3.077, 0.016, -15.505], [-0.487, 0.016, -15.433], [-5.67, 0.019, -15.432], [-5.646, 2.673, -15.405], [-0.51, 2.679, -15.408], [-3.077, 2.673, -15.41], [-1.817, 4.068, -13.683], [-4.332, -1.262, -13.684], [-1.834, 1.282, -13.653], [-4.327, 1.282, -13.653], [-6.916, 1.354, -13.507], [-6.929, -1.31, -13.509], [-3.078, -0.026, -12.267], [-0.921, 2.69, -12.275], [-5.233, 2.692, -12.275], [-5.732, 0.016, -12.228], [-0.42, 0.021, -12.226], [-4.692, 2.67, -10.422], [-1.461, 2.671, -10.423], [-3.077, -0.027, -10.382], [-0.058, 0.0, -10.355], [-6.095, 0.0, -10.356], [-3.077, 1.782, -9.868], [-7.661, -0.894, -9.742], [-6.182, 1.769, -9.742], [-1.547, 4.426, -9.731], [-4.606, -0.902, -9.732], [-3.077, 1.784, -7.933], [-7.678, -0.889, -7.86], [-6.165, 1.775, -7.861], [-4.607, -0.9, -7.854], [-1.546, 4.427, -7.854], [-1.544, 0.889, -7.26], [-4.61, 0.888, -7.26], [-3.077, 3.539, -7.237], [-6.15, -1.78, -7.227], [-7.693, 0.884, -7.227], [-1.543, 0.889, -5.358], [-6.152, -1.777, -5.339], [-7.69, 0.887, -5.34], [-3.076, 3.544, -5.344], [-4.61, 0.889, -5.358], [-7.693, -0.889, -4.723], [-4.612, -0.888, -4.725], [-6.149, 1.774, -4.723], [-1.54, 4.439, -4.725], [-3.076, 1.773, -4.722], [-7.69, -0.888, -2.836], [-4.614, -0.888, -2.836], [-6.152, 1.776, -2.836], [-1.538, 4.44, -2.836], [-3.076, 1.776, -2.836], [-6.152, 0.0, -2.205], [-3.076, 0.0, -2.205], [-4.614, 2.664, -2.205], [0.0, 0.0, -2.205], [-1.538, 2.664, -2.205], [-6.152, 0.0, -0.312], [-3.076, 0.0, -0.312], [-4.614, 2.664, -0.312], [0.0, 0.0, -0.312], [-1.538, 2.664, -0.312], [-7.69, -0.888, 0.312], [-4.614, -0.888, 0.312], [-6.152, 1.776, 0.312], [-1.538, 4.44, 0.312], [-3.076, 1.776, 0.312], [-7.69, -0.888, 2.199], [-4.614, -0.888, 2.199], [-6.152, 1.776, 2.199], [-1.538, 4.44, 2.199], [-3.076, 1.776, 2.199], [-1.538, 0.888, 2.83], [-6.152, -1.776, 2.83], [-7.69, 0.888, 2.83], [-3.076, 3.552, 2.83], [-4.614, 0.888, 2.83], [-1.541, 0.89, 4.723], [-6.155, -1.772, 4.72], [-7.687, 0.891, 4.721], [-3.076, 3.555, 4.719], [-4.612, 0.891, 4.723], [-7.694, -0.883, 5.351], [-4.616, -0.888, 5.348], [-6.148, 1.782, 5.351], [-1.536, 4.44, 5.349], [-3.076, 1.784, 5.352], [-4.618, -0.888, 7.231], [-6.144, 1.786, 7.236], [-3.077, 1.79, 7.237], [-0.008, 1.784, 7.236], [-1.533, 4.441, 7.234], [-3.076, 0.009, 7.843], [-6.158, 0.008, 7.858], [-7.682, 2.672, 7.866], [-1.544, 2.669, 7.89], [-4.609, 2.669, 7.891], [-3.078, -0.006, 9.705], [-6.154, -0.003, 9.737], [-7.688, 2.661, 9.753], [-1.541, 2.659, 9.798], [-4.612, 2.657, 9.8], [-4.613, -0.848, 10.4], [-1.546, 4.478, 10.405], [0.005, 1.769, 10.432], [-6.154, 1.756, 10.438], [-3.076, 1.715, 10.457], [-4.468, 2.779, 12.051], [-1.739, 2.79, 12.068], [-7.049, -2.455, 12.245], [-6.862, 0.208, 12.275], [-1.859, 0.205, 12.381], [-4.37, 0.2, 12.386], [-3.109, 4.102, 13.881], [-5.664, -1.185, 13.921], [-0.556, 4.154, 13.924], [-3.11, 1.595, 13.952], [-0.543, 1.563, 13.961], [-5.678, 1.572, 13.961], [-6.945, 0.198, 15.605], [-1.829, 2.871, 15.637], [-4.387, 2.871, 15.638], [-6.968, 2.862, 15.611], [-1.841, 0.185, 15.568], [-4.38, 0.186, 15.561], [-5.675, -1.128, 17.27], [-0.551, 1.527, 17.273], [-3.11, 1.52, 17.274], [-5.666, 1.524, 17.263], [-0.545, 4.197, 17.272], [-3.112, 4.204, 17.281], [-6.951, 0.202, 18.934], [-1.828, 2.865, 18.935], [-4.397, 2.861, 18.933], [-6.947, 2.86, 18.932], [-1.826, 0.197, 18.938], [-4.398, 0.199, 18.938], [-5.673, -1.133, 20.618], [-0.54, 1.53, 20.597], [-3.106, 1.53, 20.591], [-5.673, 1.531, 20.611], [-0.548, 4.196, 20.594], [-3.114, 4.196, 20.6], [-6.966, 0.212, 22.288], [-1.826, 2.862, 22.27], [-4.378, 2.85, 22.287], [-6.97, 2.849, 22.294], [-1.828, 0.199, 22.28], [-4.377, 0.213, 22.29]]}}, {"contact_face": "(100)", "contact_strains_percent": [-1.0, -3.8], "area_angstrom2": 32.8, "formula": "C32Ni18Si36Zn16", "electron_barrier_eV": 0.89, "hole_barrier_eV": 2.25, "interface_energy_J_per_m2": 1.43, "rough_electron_barrier_at_the_opposite_face_eV": 1.23, "k_mesh": [6, 6, 1], "largest_force_eV_per_angstrom": 0.038, "relaxation_settled": true, "thickest_mixed_layer_angstrom": 0.0, "contact_atoms": 34, "contact_atoms_over_3.6_angstrom_from_the_semiconductors": 20, "structure_from_the_learned_potential": {"lattice_angstrom": [[6.152, 0.0, 0.0], [-3.076, 5.327, 0.0], [0.771, 2.305, 33.981]], "species": ["Ni", "Ni", "Ni", "Ni", "Zn", "Zn", "Zn", "Zn", "Ni", "Ni", "Ni", "Ni", "Si", "Si", "Si", "Si", "C", "C", "C", "C", "Si", "Si", "Si", "Si", "C", "C", "C", "C", "Si", "Si", "Si", "Si", "C", "C", "C", "C", "Si", "Si", "Si", "Si", "C", "C", "C", "C", "Si", "Si", "Si", "Si", "C", "C", "C", "C", "Si", "Si", "Si", "Si", "C", "C", "C", "C", "Si", "Si", "Si", "Si", "C", "C", "C", "C", "Si", "Si", "Si", "Si", "C", "C", "C", "C", "Si", "Si", "Si", "Si", "Ni", "Ni", "Zn", "Zn", "Zn", "Zn", "Ni", "Ni", "Ni", "Ni", "Zn", "Zn", "Zn", "Zn", "Ni", "Ni", "Ni", "Ni", "Zn", "Zn", "Zn", "Zn"], "cartesian_positions_angstrom": [[0.767, 3.125, -13.901], [3.843, 3.125, -13.901], [3.842, 0.461, -13.902], [0.766, 0.461, -13.902], [2.304, 4.457, -12.517], [2.306, 1.792, -12.517], [-0.77, 1.794, -12.516], [-0.771, 4.457, -12.515], [3.834, 0.46, -10.951], [0.785, 3.121, -10.952], [0.753, 0.459, -10.951], [3.851, 3.125, -10.952], [-0.957, 4.47, -9.755], [-0.582, 1.81, -9.754], [2.495, 1.805, -9.753], [2.119, 4.471, -9.753], [-0.109, 1.786, -7.875], [2.967, 1.785, -7.875], [-1.429, 4.449, -7.875], [1.647, 4.449, -7.874], [3.144, 3.549, -7.244], [0.069, 3.55, -7.244], [1.469, 0.886, -7.244], [4.545, 0.886, -7.244], [0.028, 3.55, -5.352], [1.51, 0.886, -5.352], [3.104, 3.549, -5.353], [4.586, 0.886, -5.352], [1.554, 4.438, -4.722], [3.06, 1.774, -4.722], [-1.522, 4.438, -4.722], [-0.016, 1.774, -4.722], [1.538, 4.44, -2.836], [3.076, 1.776, -2.836], [-1.538, 4.44, -2.836], [0.0, 1.776, -2.836], [0.0, 0.0, -2.205], [-1.538, 2.664, -2.205], [3.076, 0.0, -2.205], [1.538, 2.664, -2.205], [0.0, 0.0, -0.312], [-1.538, 2.664, -0.312], [3.076, 0.0, -0.312], [1.538, 2.664, -0.312], [1.538, 4.44, 0.312], [3.076, 1.776, 0.312], [-1.538, 4.44, 0.312], [0.0, 1.776, 0.312], [1.538, 4.44, 2.199], [3.076, 1.776, 2.199], [-1.538, 4.44, 2.199], [0.0, 1.776, 2.199], [0.0, 3.552, 2.83], [1.538, 0.888, 2.83], [3.076, 3.552, 2.83], [4.614, 0.888, 2.83], [0.0, 3.553, 4.731], [1.539, 0.889, 4.732], [3.077, 3.553, 4.731], [4.614, 0.889, 4.731], [1.538, 4.441, 5.346], [3.076, 1.777, 5.345], [-1.537, 4.441, 5.346], [0.001, 1.777, 5.345], [3.077, 1.778, 7.247], [0.001, 1.778, 7.247], [-1.537, 4.441, 7.248], [1.539, 4.44, 7.247], [1.539, 2.666, 7.862], [4.615, 2.666, 7.862], [0.001, 5.329, 7.866], [-3.075, 5.329, 7.866], [1.535, 2.652, 9.757], [4.611, 2.652, 9.757], [-0.001, 5.317, 9.783], [3.074, 5.317, 9.783], [1.537, 4.444, 10.402], [-1.539, 4.444, 10.402], [3.074, 1.745, 10.395], [-0.002, 1.745, 10.395], [1.537, 2.732, 11.842], [-1.538, 2.732, 11.842], [3.074, 4.167, 13.087], [-0.002, 4.167, 13.087], [-0.002, 1.365, 13.142], [3.074, 1.365, 13.142], [-1.54, 2.78, 14.506], [1.536, 2.78, 14.506], [1.536, 0.099, 14.571], [4.612, 0.099, 14.571], [3.074, 1.445, 15.92], [-0.001, 1.445, 15.92], [3.074, 4.095, 15.924], [-0.001, 4.095, 15.924], [1.537, 2.768, 17.301], [-1.539, 2.768, 17.301], [4.612, 0.105, 17.32], [1.536, 0.105, 17.32], [3.076, 1.438, 18.693], [-0.0, 1.438, 18.693], [3.075, 4.098, 18.693], [-0.0, 4.098, 18.693]]}, "structure_relaxed_in_r2scan": {"lattice_angstrom": [[6.152, 0.0, 0.0], [-3.076, 5.327, 0.0], [0.771, 2.295, 33.99]], "species": ["Ni", "Ni", "Ni", "Ni", "Zn", "Zn", "Zn", "Zn", "Ni", "Ni", "Ni", "Ni", "Si", "Si", "Si", "Si", "C", "C", "C", "C", "Si", "Si", "Si", "Si", "C", "C", "C", "C", "Si", "Si", "Si", "Si", "C", "C", "C", "C", "Si", "Si", "Si", "Si", "C", "C", "C", "C", "Si", "Si", "Si", "Si", "C", "C", "C", "C", "Si", "Si", "Si", "Si", "C", "C", "C", "C", "Si", "Si", "Si", "Si", "C", "C", "C", "C", "Si", "Si", "Si", "Si", "C", "C", "C", "C", "Si", "Si", "Si", "Si", "Ni", "Ni", "Zn", "Zn", "Zn", "Zn", "Ni", "Ni", "Ni", "Ni", "Zn", "Zn", "Zn", "Zn", "Ni", "Ni", "Ni", "Ni", "Zn", "Zn", "Zn", "Zn"], "cartesian_positions_angstrom": [[0.768, 3.143, -13.872], [3.845, 3.144, -13.872], [3.844, 0.48, -13.872], [0.769, 0.48, -13.872], [2.304, 4.475, -12.503], [2.309, 1.812, -12.502], [-0.768, 1.816, -12.5], [-0.77, 4.473, -12.498], [3.854, 0.485, -10.944], [0.778, 3.141, -10.944], [0.766, 0.482, -10.942], [3.83, 3.15, -10.943], [-0.966, 4.474, -9.759], [-0.572, 1.823, -9.757], [2.504, 1.811, -9.756], [2.108, 4.478, -9.754], [-0.113, 1.788, -7.878], [2.963, 1.787, -7.878], [-1.425, 4.452, -7.878], [1.65, 4.452, -7.877], [3.144, 3.55, -7.246], [0.068, 3.551, -7.246], [1.469, 0.887, -7.246], [4.546, 0.887, -7.245], [0.029, 3.548, -5.349], [1.508, 0.884, -5.348], [3.105, 3.548, -5.349], [4.584, 0.885, -5.348], [1.553, 4.437, -4.725], [3.06, 1.774, -4.725], [-1.522, 4.437, -4.725], [-0.016, 1.774, -4.725], [1.538, 4.44, -2.836], [3.076, 1.776, -2.836], [-1.538, 4.44, -2.836], [0.0, 1.776, -2.836], [0.0, 0.0, -2.205], [-1.538, 2.664, -2.205], [3.076, 0.0, -2.205], [1.538, 2.664, -2.205], [0.0, 0.0, -0.312], [-1.538, 2.664, -0.312], [3.076, 0.0, -0.312], [1.538, 2.664, -0.312], [1.538, 4.44, 0.312], [3.076, 1.776, 0.312], [-1.538, 4.44, 0.312], [0.0, 1.776, 0.312], [1.538, 4.44, 2.199], [3.076, 1.776, 2.199], [-1.538, 4.44, 2.199], [0.0, 1.776, 2.199], [0.0, 3.552, 2.83], [1.538, 0.888, 2.83], [3.076, 3.552, 2.83], [4.614, 0.888, 2.83], [-0.0, 3.552, 4.726], [1.538, 0.887, 4.728], [3.076, 3.552, 4.726], [4.614, 0.887, 4.728], [1.538, 4.439, 5.349], [3.076, 1.776, 5.348], [-1.538, 4.439, 5.349], [-0.0, 1.776, 5.348], [3.075, 1.776, 7.241], [-0.001, 1.776, 7.241], [-1.539, 4.436, 7.243], [1.537, 4.436, 7.243], [1.537, 2.66, 7.869], [4.613, 2.66, 7.869], [-0.002, 5.326, 7.869], [-3.077, 5.326, 7.869], [1.536, 2.641, 9.751], [4.612, 2.641, 9.751], [-0.004, 5.312, 9.773], [3.072, 5.312, 9.773], [1.534, 4.439, 10.403], [-1.542, 4.439, 10.403], [3.075, 1.735, 10.403], [-0.001, 1.735, 10.403], [1.54, 2.74, 11.826], [-1.535, 2.74, 11.826], [3.078, 4.16, 13.075], [0.002, 4.16, 13.075], [0.004, 1.387, 13.132], [3.079, 1.387, 13.132], [-1.536, 2.783, 14.513], [1.54, 2.783, 14.513], [1.542, 0.102, 14.537], [4.617, 0.102, 14.537], [3.077, 1.434, 15.918], [0.001, 1.434, 15.918], [3.08, 4.115, 15.925], [0.004, 4.114, 15.925], [1.54, 2.773, 17.301], [-1.536, 2.773, 17.301], [4.615, 0.112, 17.351], [1.54, 0.112, 17.351], [3.079, 1.45, 18.712], [0.003, 1.45, 18.712], [3.076, 4.099, 18.712], [0.0, 4.099, 18.712]]}}, {"contact_face": "(001)", "contact_strains_percent": [2.7, -5.5], "area_angstrom2": 49.2, "formula": "C48Ni35Si54Zn28", "electron_barrier_eV": 1.49, "hole_barrier_eV": 1.65, "interface_energy_J_per_m2": 1.31, "rough_electron_barrier_at_the_opposite_face_eV": 1.1, "k_mesh": [4, 4, 1], "largest_force_eV_per_angstrom": 0.106, "relaxation_settled": true, "thickest_mixed_layer_angstrom": 0.0, "contact_atoms": 63, "contact_atoms_over_3.6_angstrom_from_the_semiconductors": 39, "structure_from_the_learned_potential": {"lattice_angstrom": [[-6.152, 0.0, 0.0], [1.538, -7.991, 0.0], [-2.355, -0.703, 36.607]], "species": ["Ni", "Ni", "Ni", "Ni", "Ni", "Ni", "Ni", "Zn", "Zn", "Zn", "Zn", "Zn", "Zn", "Zn", "Ni", "Ni", "Ni", "Ni", "Ni", "Ni", "Ni", "Si", "Si", "Si", "Si", "Si", "Si", "C", "C", "C", "C", "C", "C", "Si", "Si", "Si", "Si", "Si", "Si", "C", "C", "C", "C", "C", "C", "Si", "Si", "Si", "Si", "Si", "Si", "C", "C", "C", "C", "C", "C", "Si", "Si", "Si", "Si", "Si", "Si", "C", "C", "C", "C", "C", "C", "Si", "Si", "Si", "Si", "Si", "Si", "C", "C", "C", "C", "C", "C", "Si", "Si", "Si", "Si", "Si", "Si", "C", "C", "C", "C", "C", "C", "Si", "Si", "Si", "Si", "Si", "Si", "C", "C", "C", "C", "C", "C", "Si", "Si", "Si", "Si", "Si", "Si", "C", "C", "C", "C", "C", "C", "Si", "Si", "Si", "Si", "Si", "Si", "Ni", "Ni", "Ni", "Ni", "Ni", "Ni", "Ni", "Zn", "Zn", "Zn", "Zn", "Zn", "Zn", "Zn", "Ni", "Ni", "Ni", "Ni", "Ni", "Ni", "Ni", "Zn", "Zn", "Zn", "Zn", "Zn", "Zn", "Zn", "Ni", "Ni", "Ni", "Ni", "Ni", "Ni", "Ni", "Zn", "Zn", "Zn", "Zn", "Zn", "Zn", "Zn"], "cartesian_positions_angstrom": [[-5.286, -2.439, -14.507], [-3.946, -4.694, -14.504], [-1.538, -3.563, -14.497], [-0.223, -5.841, -14.464], [-0.455, -0.15, -14.46], [-2.856, -1.288, -14.463], [-2.625, -6.982, -14.458], [-4.743, -0.751, -12.898], [-4.498, -6.385, -12.892], [-3.413, -3.022, -12.85], [0.334, -4.105, -12.843], [-2.061, -5.249, -12.832], [-1.014, -1.875, -12.828], [-0.766, -7.558, -12.81], [-2.683, -7.033, -11.192], [-0.382, -0.108, -11.165], [-2.954, -1.295, -11.129], [-0.138, -5.826, -11.107], [-3.912, -4.739, -11.045], [-5.303, -2.394, -11.027], [-1.549, -3.548, -10.955], [-1.864, -5.66, -9.764], [-4.568, -6.415, -9.766], [-1.262, -1.467, -9.755], [-4.65, -0.698, -9.753], [-3.347, -3.12, -9.718], [0.23, -4.011, -9.718], [-1.499, -0.97, -7.908], [-1.601, -6.149, -7.911], [-4.616, -6.247, -7.879], [-4.6, -0.852, -7.859], [0.037, -3.62, -7.854], [-3.124, -3.493, -7.848], [-0.03, -7.122, -7.337], [0.043, -1.809, -7.239], [-1.555, -4.403, -7.232], [-3.084, -7.088, -7.22], [-3.07, -1.752, -7.213], [-4.6, -4.47, -7.208], [-0.014, -7.11, -5.406], [-1.543, -4.427, -5.347], [-3.077, -7.1, -5.343], [-4.606, -4.452, -5.334], [0.014, -1.785, -5.353], [-3.073, -1.767, -5.337], [-4.624, -6.226, -4.723], [0.004, -3.557, -4.714], [-1.538, -6.213, -4.727], [-3.076, -3.549, -4.71], [-4.61, -0.885, -4.712], [-1.532, -0.886, -4.728], [-4.614, -6.215, -2.836], [0.0, -3.552, -2.836], [-1.538, -6.215, -2.836], [-3.076, -3.552, -2.836], [-4.614, -0.888, -2.836], [-1.538, -0.888, -2.836], [-3.076, -5.327, -2.205], [-4.614, -2.664, -2.205], [0.0, -5.327, -2.205], [-1.538, -2.664, -2.205], [-1.538, -7.991, -2.205], [0.0, 0.0, -2.205], [-3.076, -5.327, -0.312], [-4.614, -2.664, -0.312], [0.0, -5.327, -0.312], [-1.538, -2.664, -0.312], [-1.538, -7.991, -0.312], [0.0, 0.0, -0.312], [-4.614, -6.215, 0.312], [0.0, -3.552, 0.312], [-1.538, -6.215, 0.312], [-3.076, -3.552, 0.312], [-4.614, -0.888, 0.312], [-1.538, -0.888, 0.312], [-4.614, -6.215, 2.199], [0.0, -3.552, 2.199], [-1.538, -6.215, 2.199], [-3.076, -3.552, 2.199], [-4.614, -0.888, 2.199], [-1.538, -0.888, 2.199], [0.0, -7.103, 2.83], [-1.538, -4.44, 2.83], [-3.076, -7.103, 2.83], [-4.614, -4.44, 2.83], [0.0, -1.776, 2.83], [-3.076, -1.776, 2.83], [0.001, -7.105, 4.726], [-1.537, -4.438, 4.724], [-3.076, -7.098, 4.728], [-4.613, -4.439, 4.728], [0.0, -1.776, 4.727], [-3.076, -1.77, 4.728], [-4.617, -6.216, 5.35], [-0.001, -3.553, 5.35], [-1.533, -6.214, 5.347], [-3.074, -3.547, 5.344], [-4.618, -0.882, 5.349], [-1.534, -0.889, 5.354], [-3.073, -3.545, 7.233], [-4.622, -0.878, 7.24], [-4.621, -6.217, 7.245], [-1.53, -6.214, 7.238], [-0.001, -3.557, 7.245], [-1.531, -0.892, 7.252], [-3.077, -5.327, 7.841], [-4.617, -2.656, 7.852], [-3.076, -0.004, 7.855], [-1.534, -2.671, 7.878], [0.002, -5.326, 7.887], [-4.618, -7.983, 7.894], [-3.071, -5.325, 9.72], [-4.612, -2.65, 9.742], [-3.075, -0.006, 9.748], [-1.531, -2.676, 9.791], [0.006, -5.32, 9.806], [-4.616, -7.974, 9.82], [-3.102, -3.567, 10.389], [-1.562, -6.233, 10.395], [-1.555, -0.906, 10.419], [-4.603, -0.878, 10.435], [0.04, -3.532, 10.443], [-4.575, -6.166, 10.458], [-0.073, -5.362, 12.015], [-1.534, -2.942, 12.039], [1.324, -7.829, 12.046], [-2.933, -0.773, 12.273], [-5.153, -2.088, 12.306], [-2.599, -6.521, 12.388], [-3.877, -4.278, 12.39], [-0.667, -7.07, 13.822], [-1.958, -4.756, 13.839], [-0.935, -1.398, 13.854], [-4.506, -6.048, 13.892], [0.349, -3.743, 13.902], [-3.308, -2.526, 13.928], [-4.707, -0.297, 13.952], [-2.564, -6.515, 15.489], [-3.893, -4.288, 15.5], [-2.777, -0.797, 15.527], [-5.233, -2.019, 15.544], [-1.467, -3.109, 15.559], [-0.176, -5.421, 15.562], [1.125, -7.71, 15.563], [-2.037, -4.835, 17.186], [0.39, -3.707, 17.198], [-3.35, -2.552, 17.157], [-0.721, -7.115, 17.203], [-4.441, -5.98, 17.176], [-0.934, -1.414, 17.204], [-4.663, -0.262, 17.148], [-0.161, -5.415, 18.842], [-3.894, -4.265, 18.825], [-1.486, -3.124, 18.837], [1.163, -7.691, 18.83], [-2.586, -6.562, 18.827], [-5.206, -1.97, 18.819], [-2.808, -0.846, 18.828], [-2.032, -4.85, 20.465], [0.392, -3.682, 20.463], [-3.35, -2.549, 20.474], [-0.713, -7.133, 20.487], [-4.444, -5.983, 20.475], [-0.928, -1.404, 20.485], [-4.666, -0.272, 20.493]]}, "structure_relaxed_in_r2scan": {"lattice_angstrom": [[-6.152, 0.0, 0.0], [1.538, -7.991, 0.0], [-2.354, -0.7, 36.641]], "species": ["Ni", "Ni", "Ni", "Ni", "Ni", "Ni", "Ni", "Zn", "Zn", "Zn", "Zn", "Zn", "Zn", "Zn", "Ni", "Ni", "Ni", "Ni", "Ni", "Ni", "Ni", "Si", "Si", "Si", "Si", "Si", "Si", "C", "C", "C", "C", "C", "C", "Si", "Si", "Si", "Si", "Si", "Si", "C", "C", "C", "C", "C", "C", "Si", "Si", "Si", "Si", "Si", "Si", "C", "C", "C", "C", "C", "C", "Si", "Si", "Si", "Si", "Si", "Si", "C", "C", "C", "C", "C", "C", "Si", "Si", "Si", "Si", "Si", "Si", "C", "C", "C", "C", "C", "C", "Si", "Si", "Si", "Si", "Si", "Si", "C", "C", "C", "C", "C", "C", "Si", "Si", "Si", "Si", "Si", "Si", "C", "C", "C", "C", "C", "C", "Si", "Si", "Si", "Si", "Si", "Si", "C", "C", "C", "C", "C", "C", "Si", "Si", "Si", "Si", "Si", "Si", "Ni", "Ni", "Ni", "Ni", "Ni", "Ni", "Ni", "Zn", "Zn", "Zn", "Zn", "Zn", "Zn", "Zn", "Ni", "Ni", "Ni", "Ni", "Ni", "Ni", "Ni", "Zn", "Zn", "Zn", "Zn", "Zn", "Zn", "Zn", "Ni", "Ni", "Ni", "Ni", "Ni", "Ni", "Ni", "Zn", "Zn", "Zn", "Zn", "Zn", "Zn", "Zn"], "cartesian_positions_angstrom": [[-5.291, -2.448, -14.542], [-3.951, -4.686, -14.544], [-1.543, -3.563, -14.527], [-0.227, -5.842, -14.487], [-0.464, -0.155, -14.482], [-2.862, -1.285, -14.487], [-2.624, -6.979, -14.483], [-4.754, -0.758, -12.918], [-4.492, -6.377, -12.916], [-3.419, -3.029, -12.865], [0.33, -4.101, -12.855], [-2.066, -5.249, -12.841], [-1.023, -1.879, -12.836], [-0.771, -7.56, -12.816], [-2.699, -7.041, -11.189], [-0.378, -0.092, -11.167], [-2.967, -1.305, -11.137], [-0.133, -5.832, -11.122], [-3.933, -4.729, -11.034], [-5.315, -2.386, -11.014], [-1.554, -3.562, -10.945], [-1.852, -5.677, -9.772], [-4.564, -6.401, -9.764], [-1.271, -1.453, -9.768], [-4.646, -0.709, -9.748], [-3.338, -3.124, -9.711], [0.224, -4.009, -9.717], [-1.497, -0.965, -7.912], [-1.597, -6.147, -7.913], [-4.61, -6.242, -7.879], [-4.6, -0.849, -7.859], [0.039, -3.618, -7.852], [-3.124, -3.49, -7.844], [-0.021, -7.118, -7.346], [0.043, -1.804, -7.243], [-1.552, -4.404, -7.235], [-3.083, -7.087, -7.226], [-3.07, -1.751, -7.218], [-4.601, -4.466, -7.207], [-0.014, -7.112, -5.402], [-1.543, -4.43, -5.343], [-3.076, -7.102, -5.34], [-4.604, -4.454, -5.327], [0.014, -1.787, -5.348], [-3.073, -1.767, -5.333], [-4.622, -6.226, -4.729], [0.004, -3.556, -4.72], [-1.538, -6.215, -4.732], [-3.075, -3.548, -4.715], [-4.609, -0.885, -4.718], [-1.533, -0.886, -4.732], [-4.614, -6.215, -2.836], [0.0, -3.552, -2.836], [-1.538, -6.215, -2.836], [-3.076, -3.552, -2.836], [-4.614, -0.888, -2.836], [-1.538, -0.888, -2.836], [-3.076, -5.327, -2.205], [-4.614, -2.664, -2.205], [0.0, -5.327, -2.205], [-1.538, -2.664, -2.205], [-1.538, -7.991, -2.205], [0.0, 0.0, -2.205], [-3.076, -5.327, -0.312], [-4.614, -2.664, -0.312], [0.0, -5.327, -0.312], [-1.538, -2.664, -0.312], [-1.538, -7.991, -0.312], [0.0, 0.0, -0.312], [-4.614, -6.215, 0.312], [0.0, -3.552, 0.312], [-1.538, -6.215, 0.312], [-3.076, -3.552, 0.312], [-4.614, -0.888, 0.312], [-1.538, -0.888, 0.312], [-4.614, -6.215, 2.199], [0.0, -3.552, 2.199], [-1.538, -6.215, 2.199], [-3.076, -3.552, 2.199], [-4.614, -0.888, 2.199], [-1.538, -0.888, 2.199], [0.0, -7.103, 2.83], [-1.538, -4.44, 2.83], [-3.076, -7.103, 2.83], [-4.614, -4.44, 2.83], [0.0, -1.776, 2.83], [-3.076, -1.776, 2.83], [-0.001, -7.111, 4.72], [-1.539, -4.442, 4.718], [-3.078, -7.103, 4.723], [-4.616, -4.444, 4.724], [-0.002, -1.783, 4.723], [-3.078, -1.774, 4.724], [-4.621, -6.22, 5.354], [-0.004, -3.558, 5.355], [-1.535, -6.216, 5.347], [-3.076, -3.55, 5.346], [-4.621, -0.886, 5.35], [-1.536, -0.893, 5.357], [-3.076, -3.548, 7.226], [-4.626, -0.884, 7.234], [-4.625, -6.22, 7.24], [-1.532, -6.216, 7.23], [-0.005, -3.56, 7.244], [-1.534, -0.896, 7.249], [-3.08, -5.33, 7.841], [-4.619, -2.659, 7.857], [-3.081, -0.006, 7.854], [-1.538, -2.674, 7.886], [-0.001, -5.329, 7.897], [-4.619, -7.984, 7.9], [-3.066, -5.319, 9.701], [-4.599, -2.652, 9.733], [-3.077, 0.008, 9.727], [-1.532, -2.666, 9.791], [0.01, -5.32, 9.804], [-4.606, -7.978, 9.813], [-3.103, -3.575, 10.402], [-1.575, -6.234, 10.399], [-1.564, -0.894, 10.412], [-4.591, -0.881, 10.439], [0.048, -3.526, 10.444], [-4.558, -6.161, 10.464], [-0.081, -5.37, 12.01], [-1.514, -2.979, 12.066], [1.291, -7.804, 12.061], [-2.888, -0.78, 12.279], [-5.147, -2.056, 12.304], [-2.615, -6.533, 12.383], [-3.893, -4.28, 12.391], [-0.67, -7.061, 13.828], [-1.963, -4.761, 13.84], [-0.932, -1.394, 13.86], [-4.502, -6.046, 13.908], [0.345, -3.737, 13.899], [-3.304, -2.532, 13.934], [-4.693, -0.299, 13.962], [-2.561, -6.509, 15.503], [-3.9, -4.287, 15.517], [-2.769, -0.796, 15.537], [-5.24, -2.021, 15.552], [-1.464, -3.112, 15.565], [-0.169, -5.416, 15.57], [1.126, -7.707, 15.57], [-2.032, -4.828, 17.194], [0.389, -3.71, 17.212], [-3.348, -2.547, 17.161], [-0.719, -7.111, 17.207], [-4.443, -5.984, 17.187], [-0.931, -1.414, 17.209], [-4.664, -0.263, 17.149], [-0.165, -5.415, 18.847], [-3.89, -4.261, 18.817], [-1.484, -3.118, 18.84], [1.157, -7.69, 18.83], [-2.587, -6.566, 18.816], [-5.204, -1.962, 18.812], [-2.806, -0.843, 18.819], [-2.038, -4.857, 20.458], [0.396, -3.671, 20.456], [-3.351, -2.544, 20.47], [-0.715, -7.138, 20.49], [-4.445, -5.981, 20.469], [-0.931, -1.399, 20.488], [-4.666, -0.269, 20.49]]}}], "notes_on_the_results": {"notes": ["the search could add or remove atoms at the chemical potentials given, as if from a reservoir, and the interface energy includes what that gained; had the two crystals been their only source, with pure elements left over, the same cells would give 1.95 J/m², or less if those elements reacted in turn"]}, "run_times": ["structure search with the learned potential PET-MAD, 5 runs (102 to 235 atoms): 649 to 1,228 s each on 16 vCPUs (AMD EPYC, Intel Xeon).", "r²SCAN relaxation in our DFT code, 4 runs (102 to 191 atoms): 102 to 486 s each on 16 vCPUs (AMD EPYC, Intel Xeon).", "r²SCAN single point in our DFT code (191 atoms): 2,904 s on 16 vCPUs (AMD EPYC).", "r²SCAN single point in our DFT code, 3 runs (102 to 165 atoms): 144 to 220 s each on 16 vCPUs (AMD EPYC, Intel Xeon)."]}